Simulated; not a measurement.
{"formula": "Mg2IrGe", "space_group": "P6_3/mmc", "property": "optical response and colour of a metal", "method": {"name": "r²SCAN", "program": "dft", "known_error": "In our tests on 21 metals, its reflectance near 633 nm missed the measured one by 4 percentage points in the median, but by 19 to 28 in copper, TiN and AuAl₂, and in an earlier test by 38 in VN."}, "notes": ["The spectrum is that of independent particles, without local fields or spin–orbit coupling. The free electrons' damping isn't calculated, but taken as 0.1 eV. The transitions between bands are smeared by 0.1 eV, and their lifetimes, which would smooth peaks and dips, are left out.", "The lowest plasmon is taken as the first energy at which ε₁ rises through zero with an ε₂ under 2, or under 5 if that zero is sharp. The strongest peak of energy loss can lie far higher. Over 8 eV ε₁ often grazes zero, so the plasmon can be many eV wide, and another zero could have counted. Its energy hasn't been tested against measurement."], "structure": {"cell": {"a": 4.27, "c": 8.745}, "sites": [["Mg", "4f", "1/3", "2/3", 0.5821], ["Ir", "2c", "1/3", "2/3", 0.25], ["Ge", "2b", 0, 0, 0.25]], "relaxed_in": "r²SCAN", "starting_structure": "a calculated one from the Open Quantum Materials Database"}, "values": {"unscreened_plasma_energy_of_free_electrons_eV": 5.08, "least_unscreened_plasma_energy_over_polarisations_eV": 1.46, "polarisation_of_plasmon_and_onset": "across c", "lowest_plasmon_eV": 17.32, "interband_onset_eV": null, "reflectance_percent": {"450 nm": 48, "550 nm": 51, "633 nm": 51, "650 nm": 51}, "permittivity_at_633_nm": {"ε1": 1.5, "ε2": 14}, "interband_ε2": {"0.5 eV": 1.3, "0.75 eV": 2.6, "1 eV": 14, "1.25 eV": 18, "1.5 eV": 13, "2 eV": 14, "3 eV": 9.0, "5 eV": 9.5}, "colour_CIELAB": {"L*": 76, "a*": 0, "b*": 2, "C*": 2}, "sunlight_absorbed_by_an_opaque_piece_percent": 48, "daylight_through_a_10_nm_film_percent": 30, "width_of_hyperbolic_range_eV": 0.37, "absorption_of_a_small_sphere_in_water_um2_per_um3": {"400 to 700 nm": 18, "700 to 1350 nm": 4.6}, "mean_interband_ε2_from_800_to_2500_nm": 11}, "ground_state": {"method": "r²SCAN", "program": "dft", "energy_above_hull_meV_per_atom": 0, "magnetic_order": "none"}, "notes_on_the_results": {"notes": ["A reflectance is a flat surface's at normal incidence, and the colour is that of its mirror reflection in daylight. They and ε are means over polarisations. The film is free-standing, and the sunlight is AM1.5G. The sphere is far smaller than the wavelength, and a value for a range is a mean over photon energy.", "The crystal is so anisotropic that the film is calculated from the whole tensor of ε, and not from its mean. The film's value is the daylight that passes through flat grains which are much wider than the wavelength, averaged over all their orientations, for unpolarised light that falls face on. A single crystal 10 nm thick would pass 25 to 35%, depending on its orientation. A film whose grains are far smaller than its thickness would pass 31%, by Bruggeman's effective medium. We haven't tested either model of the grains against a measured film, and grains of a size between them can give a value outside both.", "The free electrons' plasma energy is 5.08 eV (6.1 across c and 1.5 along c). The plasmon is given for light polarised across c, where the crystal conducts best. That polarisation's ε₁ first rises through zero at 3.43 eV, but with an ε₂ of 4.6 that is too damped to count as a plasmon. With such a loss a zero counts only if its width is under a fifth of its energy, and this one's width is 0.90 eV. The lowest zero that is sharp, or has little loss, is the plasmon at 17.32 eV.", "Up to 8 eV, the mean ε₂ of the transitions between bands has local peaks of 19 at 1.3 eV and 13 at 4.4 eV. For light polarised across c, the ε₂ of the transitions between bands is already over 1 at 0.3 eV, the lowest energy that is looked at, so no onset is given. A clear window, in which it stays under 1 just above the plasmon, is looked for only where the plasmon lies under 5 eV.", "At 633 nm, by axis, ε is −5.1 + 18i across c and 15 + 5.6i along c. Depending on the polarisation, it reflects 58% across c and 36% along c, a contrast of 22 points.", "Between 0.5 and 5 eV, a small sphere of it in water absorbs with its most prominent peak at 3.31 eV, where its cross-section for each volume is 44 μm² per μm³ and ε is −1.2 + 5.1i for the polarisation that absorbs most. The sphere's plasmon needs ε₁ near −3.5 and a small ε₂.", "From 0.47 eV to 0.84 eV the crystal is hyperbolic: ε₁ is negative for one polarisation and positive for another, and in both larger in size than ε₂. The loss matters least at 0.60 eV, where ε is −77 + 18i across c and 6.2 + 1.2i along c. Its lower end is set by the positive ε₁, and just beyond it ε is 2.2 + 2.4i along c. Its upper end is set by the negative ε₁, and just beyond it ε is −17 + 17i across c."]}, "run_times": {"this_property": ["r²SCAN single point with independent-particle optics (8 atoms, 500 k-points, 52 empty bands, k·p interpolation between the k-points): 17 min on 4 vCPUs (AMD EPYC)."]}}